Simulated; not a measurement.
{"subject": "A step of wet etching: the Si–O bond of Si(CF₃)(OH)₂–OSiH₃, attacked in water by water, with 3 further water molecules", "context": "The cluster is a free molecule that stands for one site of a low-k film or a silane's monolayer, with no lattice to hold it. The etchant is met in rinses and every aqueous bath. Clusters and etchants are crossed systematically, so this needn't be a workable etch, and one step's rate isn't a film's etch rate.", "cluster_smiles": "O[Si:1](O)(C(F)(F)F)[O:2][SiH3]", "etchant_smiles": "[OH2:3]", "numbered_atoms": "1 is the centre, 2 leaves it, and 3 or an atom like it attacks. Protons on N, O, S and halogens are free to move, so the names are of the starting forms.", "total_charge": 0, "method": {"search": "A learned potential (OrbMol-v2), with a correction for the solvent that we fitted to DFT, searched at random for the complexes, intermediates and saddles, with protons passing directly or by way of the other molecules. It kept only paths on which the named etchant breaks the named bond, though a water may bind the centre too, and which leave the cluster's other bonds whole. So an attack by another of the molecules, on another bond or on a capping group may be faster. Most of that search ran on a quicker network that we taught to copy the potential, which then refined the lowest. All structures are closed shells, so no path by way of radicals, or of the solid's own electrons and holes, was searched.", "structures_and_vibrations": "B3LYP-D4 in PySCF, in a C-PCM continuum of water with SMD's radii (but at least 2 Å for metals), then converged the lowest candidates, followed each saddle downhill to both its ends by relaxations in short steps, and gave the vibrations, by differences of its forces. Its basis is def2-SVP on H to F, and def2-TZVP on heavier atoms without the main groups' f functions, with diffuse functions on N, chalcogens and halogens. Every structure, vibration and energy here is from DFT or beyond. ", "energies": "Final energies are single points by PySCF, in the def2-TZVPD basis with density fitting, in SMD's continuum of water at 25 °C, with SMD18's radii for Br and I and at least 2 Å for each metal. Elements past Kr have def2's scalar-relativistic core potentials, and there is no other relativity, no spin–orbit coupling and no counterpoise correction. The second continuum is C-PCM, with 1.2 times the van der Waals radii (1.32 Å for H, and at least 2.4 Å for metals) and no surface tensions. The values in a vacuum are on the same structures. There most ions with two or more negative charges don't bind their last electrons, which only the basis holds in. CCSD(T) is a composite estimate of its basis limit in a vacuum, with ωB97M-V's solvation energy added: Hartree–Fock in quadruple zeta, MP2's correlation extrapolated from triple and quadruple zeta (both by PySCF), and Psi4's DLPNO-CCSD(T) less its local MP2 in triple zeta, with its normal cut-offs, but for a tight one on pairs and looser ones on triples. The bases are jun-cc-pV(n+d)Z for H, B to F and Al to Cl, cc-pwCVnZ for the d block, and aug-cc-pwCVnZ less its highest diffuse shell for the heavier p block, with core potentials from Cu on. The d block's outer cores and the heavier p block's d shells are correlated, and other cores are frozen. On 14 small reactions of ours, the local approximation was 0.014 eV (0.6% of their mean size) from canonical CCSD(T) on average, and at most 0.04 eV (3%), and bound every complex a little too weakly.", "charges_and_bond_orders": "Charges, Wiberg's bond orders (both in intrinsic atomic orbitals) and frontier levels are ωB97M-V's in SMD. Atoms are numbered by their lines in that point's own structure, and angles are in degrees.", "free_energies": "A free energy adds to each method's energy the zero-point and thermal terms of a rigid rotor and harmonic oscillator, with Grimme's free-rotor entropy for soft modes, at 1 mol/L. Each state is the lowest arrangement that was found for it, with no symmetry number or entropy of conformers, so values are for one bond. Changes of conformer and of hydrogen bonds, the moves of protons away from an intermediate's centre or within the reactants' and products' complexes, and a metal's uptake of water are all taken to be fast.", "barriers_and_rates": "The barrier is the largest rise in free energy along the path, from the separate reactants, their complex, or any intermediate that is reached before that rise's top. B3LYP-D4, with estimated thermal terms, judges which minima off the path are so reached. But where such a minimum seemed deep enough to raise the barrier, and its way in lay within about 30 kJ/mol of that top, ωB97M-V at 25 °C settles it for all methods. Every method's barrier is along the path that is lowest by ωB97M-V, which needn't be its own lowest. Rates are Eyring's, with no tunnelling or recrossing. The continuum is that of pure water at 25 °C at every temperature, which is a rough stand-in for a hot or concentrated bath, and its own entropy is counted in the energy. Bringing molecules together costs a gas's entropy here, so a barrier from the separate reactants probably grows too fast with temperature, by roughly 15 kJ/mol in 100 K, and these rates give no reliable activation energy."}, "known_errors": "These calculations missed their check against measurements, in every method. On 31 measured rates of molecules in water, ωB97M-V's barriers are 13 kJ/mol (17%) off on average, which is over a hundredfold in rate. It orders 49 of 53 clearly different pairs of molecules' rates rightly, but its differences are about as far off as the measured ones are large. Against 19 etch rates of Si, Ge and their compounds, each taken as one site's barrier, it's 27 kJ/mol (30%) off, and orders only 16 of 21 clear pairs rightly, so it doesn't predict selectivities. Its 22 activation energies are 30 kJ/mol (51%) too low on average. No molecule tested an oxidation, fluoride's attack on Si, or any bond of Si or Ge but Si–O, and nothing tested HfO₂, ZrO₂, a low-k film or any III–V compound but AlN. For Si–O bonds, ωB97M-V's barriers are 13 kJ/mol (19%) too high on average for four methylsiloxanes with H₃O⁺ and OH⁻, but 30 (30%) too low against six etch rates of silica. In our own tests, three new searches in place of the one, with an earlier and less thorough way of following them up, moved 102 barriers by 4 kJ/mol (6%) on average, 13 of them by over 10, and by at most 26. Converging and vibrating the structures again in a triple-zeta basis on every atom moved 21 smaller cases' barriers by 1.2 kJ/mol (1.4%) on average, and by at most 4. The forces leave out the grid's response. Adding it, on a finer grid, moved 34 structures' free energies by 0.3 kJ/mol on average (0.4% of a typical barrier), and by at most 3.", "separate_reactants": {"about": "The zero of every level is the cluster alone at 1 mol/L, and the etchant together with its waters at 13.8 mol/L, which is pure water's 55.3 shared among such clusters, each in the continuum.", "cluster": {"centre": "Si2", "centre's_charge": 1.84, "centre's_neighbours": [{"atoms": "Si2–O4", "group": "O(Si), which leaves", "length_ang": 1.6, "bond_order": 0.76, "charge": -1.01, "hydrogen_bonds_accepted": 0}, {"atoms": "Si2–O1", "group": "OH", "length_ang": 1.621, "bond_order": 0.77, "charge": -0.91, "hydrogen_bonds_accepted": 0, "angle_from_the_leaving_atom": 110}, {"atoms": "Si2–O3", "group": "OH", "length_ang": 1.622, "bond_order": 0.77, "charge": -0.9, "hydrogen_bonds_accepted": 0, "angle_from_the_leaving_atom": 115}, {"atoms": "Si2–C6", "group": "C(F)(F)(F)", "length_ang": 1.93, "bond_order": 0.66, "charge": 0.55, "angle_from_the_leaving_atom": 106}], "highest_filled_eV": -11.307, "lowest_empty_eV": 0.701, "imaginary_modes_counted_as_real_per_cm": ["12i"]}, "etchant_with_its_waters": {"molecules": "4 H₂O", "highest_filled_eV": -11.552}}, "mechanism": "associative: the centre takes a new group, and the bond breaks afterwards", "lowest_path_found": [{"point": "the reactants' complex", "molecules": "Si₂CH₅O₃F₃ + 4 H₂O", "free_energy_at_25_C_kJ_per_mol": {"ωB97M-V": 4.0, "PBE0-D3(BJ)": -0.3, "r²SCAN-D4": -2.8, "LC-ωPBE-D3(BJ)": 5.6, "ωB97M-V in C-PCM": 5.2}, "energy_without_thermal_terms_by_ωB97M-V_kJ_per_mol": -46.2, "centre": "Si2", "centre's_charge": 1.8, "centre's_neighbours": [{"atoms": "Si2–O8", "group": "O(Si), which leaves", "length_ang": 1.611, "bond_order": 0.74, "charge": -1.01, "hydrogen_bonds_accepted": 0}, {"atoms": "Si2–O1", "group": "OH", "length_ang": 1.614, "bond_order": 0.81, "charge": -0.94, "hydrogen_bonds_accepted": 0, "angle_from_the_leaving_atom": 110}, {"atoms": "Si2–O3", "group": "OH", "length_ang": 1.62, "bond_order": 0.79, "charge": -0.91, "hydrogen_bonds_accepted": 1, "angle_from_the_leaving_atom": 113}, {"atoms": "Si2–C4", "group": "C(F)(F)(F)", "length_ang": 1.933, "bond_order": 0.67, "charge": 0.56, "angle_from_the_leaving_atom": 105}], "imaginary_modes_counted_as_real_per_cm": ["20i", "10i"]}, {"point": "saddle 1", "what": "Between the two ends of its descents, Si2–O13 forms.", "unstable_mode_per_cm": "119i", "that_mode_mostly_changes": ["Si2–O13"], "free_energy_at_25_C_kJ_per_mol": {"ωB97M-V": 20.9, "PBE0-D3(BJ)": 28.8, "r²SCAN-D4": 22.3, "LC-ωPBE-D3(BJ)": 27.6, "ωB97M-V in C-PCM": 25.2}, "energy_without_thermal_terms_by_ωB97M-V_kJ_per_mol": -36.1, "centre": "Si2", "centre's_charge": 1.76, "centre's_neighbours": [{"atoms": "Si2–O8", "group": "O(Si), which leaves", "length_ang": 1.631, "bond_order": 0.7, "charge": -1.02, "hydrogen_bonds_accepted": 0}, {"atoms": "Si2–O1", "group": "OH", "length_ang": 1.643, "bond_order": 0.75, "charge": -0.91, "hydrogen_bonds_accepted": 0, "angle_from_the_leaving_atom": 118}, {"atoms": "Si2–O3", "group": "OH", "length_ang": 1.624, "bond_order": 0.79, "charge": -0.92, "hydrogen_bonds_accepted": 0, "angle_from_the_leaving_atom": 117}, {"atoms": "Si2–C4", "group": "C(F)(F)(F)", "length_ang": 1.949, "bond_order": 0.65, "charge": 0.56, "angle_from_the_leaving_atom": 98}, {"atoms": "Si2–O13", "group": "OH₂", "length_ang": 2.339, "bond_order": 0.19, "charge": -0.75, "hydrogen_bonds_accepted": 0, "angle_from_the_leaving_atom": 82}]}, {"point": "intermediate 1", "what": "an adduct", "molecules": "Si₂CH₇O₄F₃ + 3 H₂O", "free_energy_at_25_C_kJ_per_mol": {"ωB97M-V": 16.4, "PBE0-D3(BJ)": 23.8, "r²SCAN-D4": 16.3, "LC-ωPBE-D3(BJ)": 21.6, "ωB97M-V in C-PCM": 24.8}, "energy_without_thermal_terms_by_ωB97M-V_kJ_per_mol": -42.8, "centre": "Si2", "centre's_charge": 1.75, "centre's_neighbours": [{"atoms": "Si2–O8", "group": "O(Si), which leaves", "length_ang": 1.651, "bond_order": 0.66, "charge": -1.03, "hydrogen_bonds_accepted": 0}, {"atoms": "Si2–O1", "group": "OH", "length_ang": 1.663, "bond_order": 0.71, "charge": -0.91, "hydrogen_bonds_accepted": 0, "angle_from_the_leaving_atom": 120}, {"atoms": "Si2–O3", "group": "OH", "length_ang": 1.648, "bond_order": 0.75, "charge": -0.92, "hydrogen_bonds_accepted": 0, "angle_from_the_leaving_atom": 117}, {"atoms": "Si2–C4", "group": "C(F)(F)(F)", "length_ang": 1.975, "bond_order": 0.62, "charge": 0.55, "angle_from_the_leaving_atom": 93}, {"atoms": "Si2–O13", "group": "OH₂", "length_ang": 1.973, "bond_order": 0.36, "charge": -0.71, "hydrogen_bonds_accepted": 0, "angle_from_the_leaving_atom": 87}]}, {"point": "saddle 2", "what": "Between the two ends of its descents, H19 moves from O11 to O10.", "unstable_mode_per_cm": "441i", "that_mode_mostly_changes": ["O11–H19", "O10–H19"], "free_energy_at_25_C_kJ_per_mol": {"ωB97M-V": 35.5, "PBE0-D3(BJ)": 33.8, "r²SCAN-D4": 22.9, "LC-ωPBE-D3(BJ)": 36.2, "ωB97M-V in C-PCM": 42.5}, "energy_without_thermal_terms_by_ωB97M-V_kJ_per_mol": -23.6, "note": "By ωB97M-V, with the thermal terms, it lies under a neighbouring minimum, and so is no barrier from that side.", "centre": "Si2", "centre's_charge": 1.75, "centre's_neighbours": [{"atoms": "Si2–O8", "group": "O(Si), which leaves", "length_ang": 1.662, "bond_order": 0.66, "charge": -1.02, "hydrogen_bonds_accepted": 0}, {"atoms": "Si2–O1", "group": "OH", "length_ang": 1.687, "bond_order": 0.67, "charge": -0.88, "hydrogen_bonds_accepted": 1, "angle_from_the_leaving_atom": 118}, {"atoms": "Si2–O3", "group": "OH", "length_ang": 1.683, "bond_order": 0.68, "charge": -0.88, "hydrogen_bonds_accepted": 1, "angle_from_the_leaving_atom": 121}, {"atoms": "Si2–C4", "group": "C(F)(F)(F)", "length_ang": 2.009, "bond_order": 0.61, "charge": 0.54, "angle_from_the_leaving_atom": 89}, {"atoms": "Si2–O11", "group": "OH", "length_ang": 1.813, "bond_order": 0.48, "charge": -0.79, "hydrogen_bonds_accepted": 1, "angle_from_the_leaving_atom": 92}], "other_changing_bonds": [{"atoms": "O10–H19", "length_ang": 1.169, "bond_order": 0.46}, {"atoms": "O11–H19", "length_ang": 1.253, "bond_order": 0.38}]}, {"point": "intermediate 2", "what": "an adduct", "molecules": "Si₂CH₆O₄F₃⁻ + H₃O⁺ + 2 H₂O", "free_energy_at_25_C_kJ_per_mol": {"ωB97M-V": 42.2, "PBE0-D3(BJ)": 40.7, "r²SCAN-D4": 29.9, "LC-ωPBE-D3(BJ)": 43.6, "ωB97M-V in C-PCM": 50.7}, "energy_without_thermal_terms_by_ωB97M-V_kJ_per_mol": -23.9, "centre": "Si2", "centre's_charge": 1.75, "centre's_neighbours": [{"atoms": "Si2–O8", "group": "O(Si), which leaves", "length_ang": 1.669, "bond_order": 0.65, "charge": -1.02, "hydrogen_bonds_accepted": 0}, {"atoms": "Si2–O1", "group": "OH", "length_ang": 1.694, "bond_order": 0.66, "charge": -0.88, "hydrogen_bonds_accepted": 1, "angle_from_the_leaving_atom": 118}, {"atoms": "Si2–O3", "group": "OH", "length_ang": 1.69, "bond_order": 0.67, "charge": -0.87, "hydrogen_bonds_accepted": 1, "angle_from_the_leaving_atom": 120}, {"atoms": "Si2–C4", "group": "C(F)(F)(F)", "length_ang": 2.016, "bond_order": 0.6, "charge": 0.54, "angle_from_the_leaving_atom": 88}, {"atoms": "Si2–O11", "group": "OH", "length_ang": 1.782, "bond_order": 0.52, "charge": -0.83, "hydrogen_bonds_accepted": 1, "angle_from_the_leaving_atom": 93}]}, {"point": "saddle 3", "what": "Between the two ends of its descents, H26 moves from O13 to O8.", "unstable_mode_per_cm": "568i", "that_mode_mostly_changes": ["O8–H26", "O13–H26"], "free_energy_at_25_C_kJ_per_mol": {"ωB97M-V": 36.4, "PBE0-D3(BJ)": 36.7, "r²SCAN-D4": 27.0, "LC-ωPBE-D3(BJ)": 35.4, "ωB97M-V in C-PCM": 45.9}, "energy_without_thermal_terms_by_ωB97M-V_kJ_per_mol": -18.3, "note": "By ωB97M-V, with the thermal terms, it lies under a neighbouring minimum, and so is no barrier from that side.", "centre": "Si2", "centre's_charge": 1.74, "centre's_neighbours": [{"atoms": "Si2–O8", "group": "OH(Si), which leaves", "length_ang": 1.86, "bond_order": 0.43, "charge": -0.91, "hydrogen_bonds_accepted": 0}, {"atoms": "Si2–O1", "group": "OH", "length_ang": 1.669, "bond_order": 0.69, "charge": -0.9, "hydrogen_bonds_accepted": 0, "angle_from_the_leaving_atom": 86}, {"atoms": "Si2–O3", "group": "OH", "length_ang": 1.681, "bond_order": 0.67, "charge": -0.88, "hydrogen_bonds_accepted": 1, "angle_from_the_leaving_atom": 90}, {"atoms": "Si2–C4", "group": "C(F)(F)(F)", "length_ang": 1.994, "bond_order": 0.61, "charge": 0.55, "angle_from_the_leaving_atom": 179}, {"atoms": "Si2–O11", "group": "OH", "length_ang": 1.668, "bond_order": 0.71, "charge": -0.91, "hydrogen_bonds_accepted": 0, "angle_from_the_leaving_atom": 91}], "other_changing_bonds": [{"atoms": "O8–H26", "length_ang": 1.207, "bond_order": 0.41}, {"atoms": "O13–H26", "length_ang": 1.209, "bond_order": 0.42}]}, {"point": "intermediate 3", "what": "an adduct", "molecules": "Si₂CH₇O₄F₃ + 3 H₂O", "free_energy_at_25_C_kJ_per_mol": {"ωB97M-V": 36.4, "PBE0-D3(BJ)": 39.8, "r²SCAN-D4": 32.7, "LC-ωPBE-D3(BJ)": 37.4, "ωB97M-V in C-PCM": 42.5}, "energy_without_thermal_terms_by_ωB97M-V_kJ_per_mol": -22.0, "centre": "Si2", "centre's_charge": 1.74, "centre's_neighbours": [{"atoms": "Si2–O8", "group": "OH(Si), which leaves", "length_ang": 1.929, "bond_order": 0.37, "charge": -0.85, "hydrogen_bonds_accepted": 0}, {"atoms": "Si2–O1", "group": "OH", "length_ang": 1.661, "bond_order": 0.7, "charge": -0.89, "hydrogen_bonds_accepted": 0, "angle_from_the_leaving_atom": 84}, {"atoms": "Si2–O3", "group": "OH", "length_ang": 1.671, "bond_order": 0.68, "charge": -0.88, "hydrogen_bonds_accepted": 1, "angle_from_the_leaving_atom": 89}, {"atoms": "Si2–C4", "group": "C(F)(F)(F)", "length_ang": 1.982, "bond_order": 0.63, "charge": 0.56, "angle_from_the_leaving_atom": 180}, {"atoms": "Si2–O11", "group": "OH", "length_ang": 1.659, "bond_order": 0.72, "charge": -0.91, "hydrogen_bonds_accepted": 0, "angle_from_the_leaving_atom": 90}]}, {"point": "saddle 4", "what": "Between the two ends of its descents, Si2–O8 breaks.", "unstable_mode_per_cm": "129i", "that_mode_mostly_changes": ["Si2–O8"], "free_energy_at_25_C_kJ_per_mol": {"ωB97M-V": 39.4, "PBE0-D3(BJ)": 46.0, "r²SCAN-D4": 38.8, "LC-ωPBE-D3(BJ)": 45.5, "ωB97M-V in C-PCM": 42.9}, "energy_without_thermal_terms_by_ωB97M-V_kJ_per_mol": -17.9, "centre": "Si2", "centre's_charge": 1.75, "centre's_neighbours": [{"atoms": "Si2–O8", "group": "OH(Si), which leaves", "length_ang": 2.305, "bond_order": 0.19, "charge": -0.87, "hydrogen_bonds_accepted": 0}, {"atoms": "Si2–O1", "group": "OH", "length_ang": 1.645, "bond_order": 0.73, "charge": -0.89, "hydrogen_bonds_accepted": 0, "angle_from_the_leaving_atom": 79}, {"atoms": "Si2–O3", "group": "OH", "length_ang": 1.621, "bond_order": 0.8, "charge": -0.92, "hydrogen_bonds_accepted": 0, "angle_from_the_leaving_atom": 86}, {"atoms": "Si2–C4", "group": "C(F)(F)(F)", "length_ang": 1.952, "bond_order": 0.66, "charge": 0.56, "angle_from_the_leaving_atom": 177}, {"atoms": "Si2–O11", "group": "OH", "length_ang": 1.653, "bond_order": 0.71, "charge": -0.89, "hydrogen_bonds_accepted": 1, "angle_from_the_leaving_atom": 81}]}, {"point": "the products' complex", "molecules": "SiCH₃O₃F₃ + SiH₄O + 3 H₂O", "free_energy_at_25_C_kJ_per_mol": {"ωB97M-V": 19.0, "PBE0-D3(BJ)": 14.2, "r²SCAN-D4": 11.6, "LC-ωPBE-D3(BJ)": 21.1, "ωB97M-V in C-PCM": 22.7}, "energy_without_thermal_terms_by_ωB97M-V_kJ_per_mol": -33.9, "centre": "Si2", "centre's_charge": 1.82, "centre's_neighbours": [{"atoms": "Si2–O8", "group": "OH(Si), which leaves", "length_ang": 3.739, "bond_order": 0, "charge": -0.9, "hydrogen_bonds_accepted": 1}, {"atoms": "Si2–O1", "group": "OH", "length_ang": 1.611, "bond_order": 0.81, "charge": -0.93, "hydrogen_bonds_accepted": 0}, {"atoms": "Si2–O3", "group": "OH", "length_ang": 1.617, "bond_order": 0.8, "charge": -0.92, "hydrogen_bonds_accepted": 0}, {"atoms": "Si2–C4", "group": "C(F)(F)(F)", "length_ang": 1.936, "bond_order": 0.64, "charge": 0.54}, {"atoms": "Si2–O11", "group": "OH", "length_ang": 1.63, "bond_order": 0.74, "charge": -0.91, "hydrogen_bonds_accepted": 1}]}], "barrier": {"at_25_C_kJ_per_mol": {"ωB97M-V": 42.2, "PBE0-D3(BJ)": 46.3, "r²SCAN-D4": 41.6, "LC-ωPBE-D3(BJ)": 45.5, "ωB97M-V in C-PCM": 50.7}, "range_over_the_methods_kJ_per_mol": 9.1, "that_range_as_percent_of_ωB97M-V's_barrier": 22, "by_ωB97M-V_it_runs": "from the separate reactants to intermediate 2", "its_parts_by_ωB97M-V_kJ_per_mol": {"energy_in_a_vacuum": -13.4, "the_continuum": -10.5, "zero_point_energy": 13.7, "thermal_enthalpy": -5.2, "minus_T_times_entropy": 57.5}, "the_same_rise_by_the_structures'_B3LYP-D4_kJ_per_mol": 51.8}, "rates": [{"celsius": 25, "barrier_by_ωB97M-V_kJ_per_mol": 42.2, "log10_of_the_rate_per_second_in_pure_water": {"ωB97M-V": 5.4, "PBE0-D3(BJ)": 4.7, "r²SCAN-D4": 5.5, "LC-ωPBE-D3(BJ)": 4.8, "ωB97M-V in C-PCM": 3.9}}, {"celsius": 80, "barrier_by_ωB97M-V_kJ_per_mol": 53.1, "log10_of_the_rate_per_second_in_pure_water": {"ωB97M-V": 5.0, "PBE0-D3(BJ)": 4.6, "r²SCAN-D4": 5.7, "LC-ωPBE-D3(BJ)": 4.7, "ωB97M-V in C-PCM": 3.8}}, {"celsius": 160, "barrier_by_ωB97M-V_kJ_per_mol": 69.0, "log10_of_the_rate_per_second_in_pure_water": {"ωB97M-V": 4.6, "PBE0-D3(BJ)": 4.5, "r²SCAN-D4": 5.4, "LC-ωPBE-D3(BJ)": 4.5, "ωB97M-V in C-PCM": 3.6}}], "net_reaction": {"about": "That bond's reaction with the neutral reagent, between separate molecules in the continuum with no explicit water, each at 1 mol/L but for water, which is pure. Against eight measured equilibria, ωB97M-V's net reactions are 28 kJ/mol (109%) too favourable for the four in which HF replaces a borate's OH, and 6 (47%) off on average for the rest.", "smiles": "O + O[Si](O)(O[SiH3])C(F)(F)F >> O[SiH3] + O[Si](O)(O)C(F)(F)F", "free_energy_at_25_C_kJ_per_mol": {"ωB97M-V": 2.9, "PBE0-D3(BJ)": 3.3, "r²SCAN-D4": 2.0, "LC-ωPBE-D3(BJ)": 5.0, "CCSD(T)": 5.6, "ωB97M-V in C-PCM": 3.1}, "energy_without_thermal_terms_by_ωB97M-V_kJ_per_mol": 18.4}, "other_saddles_or_held_points": {"about": "These are the structures' own B3LYP-D4 energies, with no thermal terms, above the reactants' complex. None is on the paths above.", "list": [{"between": ["the products' complex", "intermediate 2"], "is_a_saddle": true, "energy_kJ_per_mol": 60.8, "changing_bonds_ang": ["Si–O 1.93", "O–H 1.19", "O–H 1.24"]}]}, "starts_in_the_search": 10759, "series": ["Si(OH)₂R–OSiH₃, in which what changes is the group R on the centre", "Si(CF₃)(OH)₂–OSiH₃ with each etchant"], "structures_ang": {"the separate cluster": ["O -0.672 -0.363 -1.924", "Si -0.582 0.366 -0.479", "O -1.922 1.242 -0.221", "O -0.262 -0.714 0.657", "Si 0.284 -2.109 1.356", "C 0.923 1.573 -0.490", "F 0.806 2.540 -1.439", "F 1.084 2.221 0.695", "F 2.100 0.939 -0.737", "H -1.003 0.104 -2.707", "H -2.069 1.717 0.612", "H -0.634 -2.454 2.463", "H 0.298 -3.188 0.341", "H 1.651 -1.873 1.873"], "the reactants' complex": ["O 1.515 0.715 0.165", "Si 0.890 -0.746 -0.117", "O -0.583 -0.999 0.508", "C 0.635 -0.965 -2.020", "F 1.818 -1.033 -2.692", "F -0.049 -2.093 -2.350", "F -0.053 0.069 -2.581", "O 1.951 -1.885 0.299", "Si 3.470 -2.439 0.632", "O 0.024 2.859 -0.128", "O -2.492 2.070 0.586", "O -1.466 0.422 2.519", "O -2.955 -0.216 -0.824", "H 0.950 1.540 0.045", "H -0.875 -0.494 1.334", "H 4.393 -1.293 0.800", "H 3.920 -3.293 -0.491", "H 3.411 -3.232 1.881", "H 0.012 3.160 -1.049", "H -0.916 2.634 0.086", "H -3.246 2.677 0.649", "H -2.777 1.324 -0.001", "H -0.763 0.854 3.029", "H -1.872 1.137 1.971", "H -2.134 -0.619 -0.470", "H -2.809 -0.154 -1.781"], "saddle 1": ["O -0.210 2.465 0.060", "Si 0.275 1.090 0.818", "O 1.601 0.287 0.337", "C 1.119 1.999 2.322", "F 2.167 2.804 1.970", "F 0.262 2.807 3.017", "F 1.626 1.134 3.252", "O -0.845 0.252 1.657", "Si -2.446 -0.092 1.827", "O 1.809 -1.604 -1.604", "O 0.756 0.342 -3.262", "O -0.606 -2.653 -0.819", "O -0.819 0.121 -1.008", "H -0.780 2.379 -0.718", "H 1.631 -0.383 -0.389", "H -2.734 -0.210 3.275", "H -2.761 -1.374 1.155", "H -3.269 0.993 1.239", "H 2.593 -2.173 -1.573", "H 1.037 -2.174 -1.382", "H 1.313 -0.345 -2.833", "H 1.302 1.142 -3.268", "H -0.671 -3.009 0.081", "H -1.164 -3.231 -1.363", "H -0.343 0.291 -1.857", "H -0.841 -0.859 -0.935"], "intermediate 1": ["O -0.413 2.425 -0.154", "Si 0.194 1.052 0.560", "O 1.648 0.406 0.127", "C 1.042 2.147 1.968", "F 1.954 3.063 1.506", "F 0.147 2.887 2.701", "F 1.729 1.414 2.903", "O -0.721 0.201 1.639", "Si -2.230 -0.104 2.199", "O 1.828 -1.650 -1.739", "O 0.420 0.172 -3.248", "O -0.510 -2.632 -0.573", "O -0.726 0.037 -0.859", "H -1.007 2.320 -0.911", "H 1.715 -0.303 -0.551", "H -2.944 1.168 2.476", "H -2.105 -0.886 3.452", "H -3.010 -0.888 1.210", "H 2.617 -2.208 -1.799", "H 1.109 -2.219 -1.387", "H 1.094 -0.473 -2.935", "H 0.906 0.997 -3.400", "H -0.478 -2.961 0.340", "H -1.164 -3.189 -1.024", "H -0.366 0.170 -1.786", "H -0.734 -0.947 -0.716"], "saddle 2": ["O 0.861 -1.480 0.331", "Si 0.797 0.115 -0.216", "O -0.428 0.622 -1.252", "C 2.029 -0.289 -1.751", "F 2.360 0.808 -2.503", "F 1.530 -1.192 -2.664", "F 3.234 -0.823 -1.365", "O 1.929 1.190 0.354", "Si 2.054 2.596 1.195", "O -2.537 -0.524 1.212", "O -0.343 0.498 1.140", "O -1.472 -2.896 0.777", "O -3.186 0.536 -1.107", "H 1.488 -2.082 -0.095", "H -0.244 0.608 -2.202", "H 1.117 3.613 0.657", "H 3.445 3.085 1.053", "H 1.758 2.379 2.634", "H -1.489 -0.007 1.190", "H -2.298 -1.491 1.080", "H 0.038 0.346 2.019", "H -0.586 -2.478 0.653", "H -1.381 -3.467 1.555", "H -2.962 -0.212 0.357", "H -2.211 0.609 -1.251", "H -3.503 -0.063 -1.801"], "intermediate 2": ["O 0.876 -1.446 0.373", "Si 0.794 0.158 -0.166", "O -0.432 0.667 -1.212", "C 2.002 -0.267 -1.724", "F 2.323 0.821 -2.497", "F 1.485 -1.179 -2.620", "F 3.213 -0.802 -1.357", "O 1.959 1.232 0.358", "Si 2.090 2.577 1.291", "O -2.547 -0.543 1.240", "O -0.312 0.540 1.177", "O -1.410 -2.852 0.976", "O -3.160 0.415 -1.078", "H 1.511 -2.038 -0.056", "H -0.233 0.674 -2.158", "H 1.118 3.615 0.864", "H 3.466 3.103 1.132", "H 1.857 2.260 2.723", "H -1.603 -0.034 1.247", "H -2.262 -1.514 1.133", "H 0.068 0.351 2.047", "H -1.670 -3.377 0.203", "H -0.547 -2.432 0.731", "H -2.952 -0.253 0.354", "H -2.190 0.543 -1.226", "H -3.444 -0.219 -1.755"], "saddle 3": ["O -2.557 0.257 0.554", "Si -1.032 0.399 -0.111", "O -0.457 -0.799 -1.140", "C -1.649 1.427 -1.705", "F -2.525 0.737 -2.507", "F -2.317 2.586 -1.387", "F -0.646 1.825 -2.549", "O -0.438 -0.574 1.360", "Si -1.345 -1.100 2.666", "O 3.206 0.256 -0.383", "O -0.033 1.672 0.290", "O 1.820 -0.326 -2.636", "O 1.924 -1.079 1.422", "H -3.311 0.687 0.129", "H -0.153 -1.612 -0.709", "H -2.376 -2.075 2.251", "H -0.367 -1.776 3.552", "H -1.953 0.036 3.391", "H 2.427 -0.548 0.708", "H 2.739 0.112 -1.249", "H 0.464 1.585 1.116", "H 3.142 1.209 -0.211", "H 0.944 -0.458 -2.203", "H 1.689 0.412 -3.251", "H 2.063 -2.020 1.221", "H 0.741 -0.834 1.380"], "intermediate 3": ["O -2.540 0.253 0.559", "Si -1.043 0.417 -0.141", "O -0.461 -0.794 -1.134", "C -1.656 1.444 -1.722", "F -2.534 0.756 -2.520", "F -2.315 2.604 -1.400", "F -0.649 1.835 -2.563", "O -0.448 -0.595 1.390", "Si -1.383 -1.123 2.697", "O 3.267 0.289 -0.439", "O -0.032 1.659 0.292", "O 1.813 -0.323 -2.666", "O 1.999 -1.096 1.460", "H -3.313 0.676 0.159", "H -0.170 -1.613 -0.704", "H -2.408 -2.083 2.245", "H -0.411 -1.803 3.583", "H -1.983 0.030 3.396", "H 2.480 -0.582 0.747", "H 2.773 0.138 -1.285", "H 0.456 1.573 1.124", "H 3.193 1.241 -0.268", "H 0.947 -0.462 -2.219", "H 1.662 0.412 -3.280", "H 2.174 -2.032 1.274", "H 0.584 -0.821 1.415"], "saddle 4": ["O -2.242 1.110 0.238", "Si -0.868 0.885 -0.637", "O -0.570 -0.565 -1.297", "C -1.307 1.786 -2.313", "F -2.343 1.202 -2.986", "F -1.674 3.093 -2.150", "F -0.266 1.810 -3.196", "O -0.277 -0.072 1.375", "Si -1.371 -0.702 2.466", "O 2.921 0.664 -0.857", "O 0.405 1.869 -0.259", "O 2.151 -1.087 1.074", "O 0.325 -2.793 -0.086", "H -3.048 1.394 -0.221", "H -0.274 -1.372 -0.797", "H -2.388 -1.522 1.771", "H -0.610 -1.555 3.411", "H -2.023 0.401 3.202", "H 1.116 -2.400 0.346", "H 2.940 0.268 -1.742", "H 0.661 1.898 0.676", "H 2.083 1.172 -0.825", "H 2.785 -1.131 1.805", "H 2.549 -0.494 0.384", "H 0.672 -3.413 -0.745", "H 0.652 -0.445 1.361"], "the products' complex": ["O -0.406 1.963 -1.653", "Si 0.602 1.034 -0.808", "O 2.095 1.195 -1.408", "C 0.639 1.696 1.011", "F -0.597 1.728 1.583", "F 1.410 0.923 1.828", "F 1.133 2.960 1.118", "O -2.548 -0.862 -0.124", "Si -3.021 -1.437 1.357", "O 1.806 -2.270 0.143", "O 0.066 -0.501 -0.693", "O 3.921 -0.577 -0.500", "O -2.997 1.626 -1.223", "H -1.398 1.874 -1.528", "H 2.816 0.582 -1.104", "H -4.492 -1.286 1.404", "H -2.654 -2.868 1.511", "H -2.395 -0.664 2.458", "H -3.520 1.554 -2.036", "H 1.761 -2.423 1.099", "H 0.687 -1.219 -0.347", "H 2.644 -1.773 -0.002", "H 4.468 -0.246 0.231", "H 4.553 -0.911 -1.157", "H -2.994 0.720 -0.833", "H -1.577 -0.816 -0.326"]}, "run_times": ["search by a learned potential (OrbMol-v2) plus a model of solvation (26 atoms): 549 s on 32 vCPUs (AMD EPYC).", "convergence of saddles, with the descents to their ends, by B3LYP-D4 in C-PCM water, in PySCF, 5 runs (26 atoms): 733 to 1,331 s each on 8 vCPUs (AMD EPYC, Intel Xeon).", "relaxation of the lowest candidates by B3LYP-D4 in C-PCM water, in PySCF, 6 runs (26 atoms): 39 to 698 s each on 8 vCPUs (AMD EPYC, Intel Xeon).", "vibrations by B3LYP-D4 in C-PCM water, in PySCF, 10 runs (14 to 26 atoms): 152 to 1,300 s each on 16 vCPUs (AMD EPYC, Intel Xeon).", "def2-TZVPD single points in PySCF, in four functionals in SMD water, and in ωB97M-V also in C-PCM and a vacuum, 10 runs (26 atoms): 501 to 755 s each on 8 vCPUs (AMD EPYC, Intel Xeon).", "search by a learned potential (OrbMol-v2) plus a model of solvation, 3 runs (11 to 14 atoms): 41 to 287 s each on 16 vCPUs (AMD EPYC).", "relaxation of the lowest candidates by B3LYP-D4 in C-PCM water, in PySCF, 5 runs (3 to 14 atoms): 17 to 361 s each on 4 vCPUs (AMD EPYC).", "vibrations by B3LYP-D4 in C-PCM water, in PySCF, 4 runs (3 to 12 atoms): 7 to 277 s each on 4 vCPUs (AMD EPYC, Intel Xeon).", "search by a learned potential (OrbMol-v2) plus a model of solvation, 2 runs (3 to 6 atoms): 10 to 18 s each on 4 vCPUs (AMD EPYC).", "def2-TZVPD single points in PySCF, in four functionals in SMD water, and in ωB97M-V also in C-PCM and a vacuum, 5 runs (3 to 14 atoms): 18 to 242 s each on 4 vCPUs (AMD EPYC)."]}